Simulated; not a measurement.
{"formula": "LiCaCu2Cl6", "space_group": "P-1", "property": "electric field gradients and quadrupole couplings", "method": {"name": "r²SCAN+U (U = 3 eV on Cu)", "program": "dft", "known_error": "In our tests on 74 crystals, none a known magnet or with a U, 83 quadrupole couplings lay typically 10% from the measured ones, but small ones can be far off, and in four salts with nearly degenerate d orbitals Fe's Mössbauer splittings were mostly 1.6 to 3 times too large."}, "notes": ["The gradients are for atoms at rest. Vzz is the tensor's principal value of largest size. A coupling is the size of eQVzz/h, for the isotope's tabulated quadrupole moment Q (Stone, IAEA, INDC(NDS)-0833, 2021). A site's number counts its element's sites in the structure's order.", "The gradients are those of the magnetic state, whose order, uneven filling of the orbitals or slight distortion can give a site a gradient or an asymmetry that the structure's symmetry forbids. Where it makes a site's atoms differ, the largest is given. An NQR line leaves out the hyperfine field of that order, which would split it.", "The remaining notes are on the crystal's structure and ground state.", "In our tests on five chlorides and bromides, the gap in r²SCAN with a U was up to 1.5 eV too narrow.", "r²SCAN+U can choose the wrong magnetic order, or give one to a crystal that really has none."], "caution": "Some of these results are doubtful; see the notes after them.", "structure": {"cell": {"a": 6.649, "b": 8.251, "c": 8.497, "alpha": 86, "beta": 80.77, "gamma": 83.89}, "sites": [["Li", "2i", 0.238, 0.2205, 0.2743], ["Ca", "2i", 0.2557, 0.6023, 0.9027], ["Cu", "2i", 0.2118, 0.0989, 0.7588], ["Cu", "2i", 0.3076, 0.7487, 0.4068], ["Cl", "2i", 0.104, 0.9416, 0.2893], ["Cl", "2i", 0.1077, 0.646, 0.6223], ["Cl", "2i", 0.1355, 0.2895, 0.9729], ["Cl", "2i", 0.3627, 0.5388, 0.2059], ["Cl", "2i", 0.3761, 0.2328, 0.5457], ["Cl", "2i", 0.4162, 0.8881, 0.855]], "relaxed_in": "r²SCAN+U (U = 3 eV on Cu)", "starting_structure": "a calculated one from the Alexandria database"}, "values": {"sites": {"Li": {"Vzz_1e21_V_per_m2": -0.085, "asymmetry": 0.44, "isotope": "7Li", "quadrupole_coupling_size_MHz": 0.082, "highest_NQR_line_MHz": 0.042}, "Ca": {"Vzz_1e21_V_per_m2": 0.91, "asymmetry": 0.34, "isotope": "43Ca", "quadrupole_coupling_size_MHz": 0.897, "highest_NQR_line_MHz": 0.19}, "Cu1": {"Vzz_1e21_V_per_m2": -9.62, "asymmetry": 0.55, "Vzz_axis": "at 82° to its shortest bond (to Cl)", "isotope": "63Cu", "quadrupole_coupling_size_MHz": 51.2, "highest_NQR_line_MHz": 26.9}, "Cu2": {"Vzz_1e21_V_per_m2": -9.91, "asymmetry": 0.29, "Vzz_axis": "at 68° to its shortest bond (to Cl)", "isotope": "63Cu", "quadrupole_coupling_size_MHz": 52.7, "highest_NQR_line_MHz": 26.7}, "Cl1": {"Vzz_1e21_V_per_m2": -12.3, "asymmetry": 0.62, "isotope": "35Cl", "quadrupole_coupling_size_MHz": 24.2, "highest_NQR_line_MHz": 12.9}, "Cl2": {"Vzz_1e21_V_per_m2": 10.9, "asymmetry": 0.37, "isotope": "35Cl", "quadrupole_coupling_size_MHz": 21.6, "highest_NQR_line_MHz": 11.0}, "Cl3": {"Vzz_1e21_V_per_m2": 4.66, "asymmetry": 0.45, "isotope": "35Cl", "quadrupole_coupling_size_MHz": 9.21, "highest_NQR_line_MHz": 4.76}, "Cl4": {"Vzz_1e21_V_per_m2": 4.84, "asymmetry": 0.35, "isotope": "35Cl", "quadrupole_coupling_size_MHz": 9.56, "highest_NQR_line_MHz": 4.87}, "Cl5": {"Vzz_1e21_V_per_m2": 13.1, "asymmetry": 0.99, "isotope": "35Cl", "quadrupole_coupling_size_MHz": 25.9, "highest_NQR_line_MHz": 14.9}, "Cl6": {"Vzz_1e21_V_per_m2": 8.15, "asymmetry": 0.73, "isotope": "35Cl", "quadrupole_coupling_size_MHz": 16.1, "highest_NQR_line_MHz": 8.74}}}, "ground_state": {"method": "r²SCAN+U", "program": "dft", "energy_above_hull_meV_per_atom": 47, "magnetic_order": "ferromagnetic", "kind_of_order_is_decided_in_this_method": false}, "notes_on_the_results": {"notes": ["By Löwdin's projections, Cu1's d orbitals hold 9.66 electrons, and dxy + dx²−y² − (dxz + dyz)/2 − dz² is −0.27, with z along the axis of Vzz; Cu2's d orbitals hold 9.60 electrons, and dxy + dx²−y² − (dxz + dyz)/2 − dz² is −0.34, with z along the axis of Vzz. These counts move charge from anions to cations, so they compare only between sites with like neighbours, and to about 0.03 electron. A positive imbalance makes Vzz more positive, but uneven p orbitals, which aren't counted, often outweigh it.", "Where the asymmetry is near 1, Vzz's sign and axis say little.", "The remaining notes are on the crystal's structure and ground state.", "The crystal's relaxation began in space group C2/c with 20 atoms in the primitive cell, and didn't keep that symmetry.", "The magnetic order is undecided, since the lowest states are too close to rank with confidence.", "The electrons with a U may settle in several states, and this is the lowest that a search found in this cell."]}, "run_times": {"this_property": ["r²SCAN+U single point with electric field gradients (40 atoms, 112 k-points, spin-polarised): 9.9 min on 16 vCPUs (AMD EPYC).", "r²SCAN+U single point (40 atoms, 112 k-points, spin-polarised): 8.1 min on 32 vCPUs (Intel Xeon).", "Together these used 7.0 vCPU-hours."]}}